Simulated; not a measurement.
{"formula": "TiTaPdAu", "space_group": "P4mm", "property": "electric field gradients and quadrupole couplings", "method": {"name": "r²SCAN", "program": "our DFT code", "known_error": "These runs use's own PAW data, which differ from the ground state's."}, "notes": ["The gradients are for atoms at rest. Vzz is the tensor's principal value of largest size. A coupling is the size of eQVzz/h, for the isotope's tabulated quadrupole moment Q (Stone, IAEA, INDC(NDS)-0833, 2021).", "Spin–orbit coupling is left out, which can move the gradients at and beside Ta and Au. In our tests it moved some heavy elements' by next to nothing, and Bi's in Bi₂Se₃ by over half."], "caution": "Some of these results are doubtful; see the notes after them.", "structure": {"cell": {"a": 3.285, "c": 6.121}, "sites": [["Ti", "1a", 0, 0, 0], ["Ta", "1b", 0.5, 0.5, 0.2779], ["Pd", "1a", 0, 0, 0.5035], ["Au", "1b", 0.5, 0.5, 0.7718]], "relaxed_in": "r²SCAN", "starting_structure": "a calculated one from the Alexandria database"}, "values": {"sites": {"Ti": {"Vzz_1e21_V_per_m2": 1.45, "asymmetry": 0.0, "isotope": "49Ti", "quadrupole_coupling_size_MHz": 8.67, "highest_NQR_line_MHz": 1.86}, "Ta": {"Vzz_1e21_V_per_m2": 11.6, "asymmetry": 0.0, "isotope": "181Ta", "quadrupole_coupling_size_MHz": 892, "highest_NQR_line_MHz": 191}, "Pd": {"Vzz_1e21_V_per_m2": -7.41, "asymmetry": 0.0, "isotope": "105Pd", "quadrupole_coupling_size_MHz": 118, "highest_NQR_line_MHz": 35.5}, "Au": {"Vzz_1e21_V_per_m2": -20.3, "asymmetry": 0.0, "Vzz_axis": "along c (towards a neighbouring Ta)", "isotope": "197Au", "quadrupole_coupling_size_MHz": 269, "highest_NQR_line_MHz": 134}}}, "ground_state": {"method": "r²SCAN", "program": "our DFT code", "energy_above_hull_meV_per_atom": 45, "magnetic_order": "none"}, "notes_on_the_results": {"notes": ["By Löwdin's projections in our DFT code, Au's d orbitals hold 9.57 electrons, and dxy + dx²−y² − (dxz + dyz)/2 − dz² is +0.04, with z along the axis of Vzz. These counts move charge from anions to cations, so they compare only between sites with like neighbours, and to about 0.03 electron. A positive imbalance makes Vzz more positive, but uneven p orbitals, which aren't counted, often outweigh it.", "The gradient at Pd is what is left of large parts that cancel. In our repeats of gradients over 0.3 × 10²¹ V/m² that passed our other checks, our DFT code's and VASP's sizes differed by over a quarter at 3 of 36 sites of Pd.", "The gradient at Au is less sure than the known error says. Those of linear gold(I) were 11 to 38% too small, and those of square-planar gold(III) up to 1.9 mm/s off, most of all where the measured one is near zero.", "At Ti, Ta and Pd, a coarser mesh of k-points may change the gradient by up to a quarter, or by 0.04 × 10²¹ V/m² where it is small."]}, "run_times": {"this_property": ["Our DFT code, r²SCAN single point with electric field gradients (4 atoms, 14,976 k-points): 2.0 min on 4 vCPUs (Intel Xeon).", "Our DFT code, r²SCAN single point with electric field gradients on a coarser k-mesh as a check (4 atoms, 5,832 k-points): 62 s on 4 vCPUs (Intel Xeon).", "Our DFT code, r²SCAN single point (4 atoms, 3,150 k-points): 33 s on 4 vCPUs (AMD EPYC).", "Together these used 14 vCPU-minutes."]}}